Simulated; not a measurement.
{"formula": "Na2SO3", "space_group": "P-3", "property": "relaxed structure and ground state", "method": {"name": "rev-vdW-DF2", "program": "VASP 6.6.1", "in_general": "The crystal is relaxed with density functional theory in VASP, a plane-wave PAW code, using rev-vdW-DF2, a nonlocal van der Waals functional, with spin. DFT starts from a learned potential's guess (PET-MAD or PET-OMat) where that lies near the starting structure, and from the starting structure too where the guess goes far. A few collinear magnetic orders are tried wherever a moment survives, and the relaxation keeps the starting symmetry unless such an order lowers it. All this is at 0 K, for perfectly ordered crystals, without zero-point energy, spin–orbit coupling or a Hubbard U. VASP gives the energies, forces and stresses, and our own optimiser moves the atoms and the cell, with the stress corrected for the finite cutoff."}, "values": {"volume_Å3_per_atom": 13.21, "density_g_per_cm3": 2.64, "formation_energy_eV_per_atom": -1.767, "band_gap_eV": 4.88, "least_direct_gap_eV": 5.16, "magnetic_order": "none"}, "structure": {"cell": {"a": 5.482, "c": 6.093}, "sites": [["Na", "1a", 0, 0, 0], ["Na", "1b", 0, 0, 0.5], ["Na", "2d", "1/3", "2/3", 0.1578], ["S", "2d", "1/3", "2/3", 0.6622], ["O", "6g", 0.1168, 0.3811, 0.7659]], "relaxed_in": "rev-vdW-DF2", "starting_structure": "a calculated one from the Materials Project", "before_relaxation": {"space_group": "P-3", "cell": {"a": 5.523, "c": 6.199}, "sites": [["Na", "1a", 0, 0, 0], ["Na", "1b", 0, 0, 0.5], ["Na", "2d", "1/3", "2/3", 0.1659], ["S", "2d", "1/3", "2/3", 0.6649], ["O", "6g", 0.1208, 0.3823, 0.7652]]}}, "notes_on_the_results": {"notes": ["Relaxed Na₂SO₃: space group P-3, 12 atoms in the primitive cell, 13.21 Å³ per atom, 2.64 g/cm³", "Neighbours: Na1 has 6 O at 2.34 Å [NaO₆ octahedron, angles 87 to 93°]. Na2 has 6 O at 2.46 Å [NaO₆ octahedron, angles 81 to 99°]. Na3 has 6 O (3 at 2.39 and 3 at 2.78 Å) and 2 S at 3.02 and 3.07 Å [3 more O at 3.19 Å]. S has 3 O at 1.55 Å and 2 Na at 3.02 and 3.07 Å. O has 1 S at 1.55 Å and 4 Na (3 at 2.34 to 2.46 and 1 at 2.78 Å). The shortest Na–Na distance is 3.05 Å.", "Formation energy: −1.767 eV per atom, from bcc Na (space group Im-3m), orthorhombic S₈ (space group Fddd) and O₂ molecules.", "Magnetism: no moments survive from a start with parallel spins.", "Band gap (rev-vdW-DF2): 4.88 eV, indirect, from A to a point near k = (0.33, 0.33, 0.13). The least direct gap is 5.16 eV, at a point near k = (0.29, 0.29, 0.19). Here k is in the reciprocal axes of the conventional cell."]}, "run_times": {"this_calculation": ["VASP, rev-vdW-DF2 single point, 2 runs (12 atoms): 43 s (36 k-points, spin-polarised, light settings) and 54 s (150 k-points) on 16 vCPUs (AMD EPYC).", "The learned potential PET-OMat, finite-difference Hessian to precondition DFT's relaxation (12 atoms): 9 s on 4 vCPUs (AMD EPYC).", "VASP, rev-vdW-DF2 relaxation (12 atoms, 36 k-points, 3 steps): 56 s on 16 vCPUs (Intel Xeon).", "VASP, rev-vdW-DF2 single point with band energies, 4 runs (12 atoms, 72 k-points): from 29 s (bands at 15 k-points) to 1.8 min (bands at 159 k-points) on 16 vCPUs (AMD EPYC), summing to 3.8 min.", "Together these used 1.7 vCPU-hours."]}}